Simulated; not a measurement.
{"material": "amorphous SiO₂ on GaP", "family": "amorphous insulators on silicon, germanium and other cubic channels", "design": {"channel": "GaP", "host": "Si", "guest": null, "share": 0.1, "nitrogen": 0}, "what": "one periodic stack of amorphous SiO₂ and GaP(001), with two interfaces", "formula": "Ga48O102P40Si45", "method": "A stack is periodic, with two abrupt interfaces on GaP(001), and has no native oxide, interlayer, hydrogen or fixed charge. Both of the channel's faces end in Ga. The insulator has just enough extra anions to take the electrons of the faces' cut bonds. The insulator was melted and quenched between the faces by the learned potential PET-MAD, with every mass set to 25 u, under restraints that keep the channel whole, its back bonds free of anions, the anions apart and the film unpolarised. Then r²SCAN relaxed it for up to about eight steps at one k-point, with the channel's inner planes held, and lined up the two sides by the potentials at their atoms. The insulator's edges are medians over 6 cells of the glass alone, which PET-MAD quenched and r²SCAN relaxed. They are from PBE0 with 1/ε∞ of exact exchange, in one snapshot of PET-MAD's zero-point and 300 K vibrations. The channel's edges are HSE06's at r²SCAN's lattice, with the valence edge raised as spin–orbit coupling raises r²SCAN's. The code is our DFT code, but for the channel's lattice and spin–orbit shift and the glass's ε∞, which are VASP's.", "check_against_measurements": {"summary": "This method failed its check, against internal photoemission from one group on 12 channels and photoemission from seven groups on silicon. Between channels, a change in the insulator's conduction edge over the channel's valence edge was 0.68 eV off (root mean square), where 0.5 was allowed and predicting no change gives 0.70. A change of insulator was 0.69 eV off for electrons, against 0.64, and 0.87 for holes, against 0.92. Without silica, both were about twice as far off as predicting no change. Against internal photoemission, the conduction edges of insulators other than silica lay 0.5 eV too low on silicon, on average, and 0.5 eV too high on germanium. Barriers for holes were 0.7 eV too high on average, and Al₂O₃'s and HfO₂'s on silicon 0.9 to 2.3 eV too high. Nine of the alloy channels weren't compared, SiGe among them. The channel's gap, which the barrier for electrons subtracts, is unchecked, as are the density, the permittivity and the bonds.", "properties": {}}, "caveats": ["The potential feels no long-range field, and it sets where the ions near the interface end up, and so the interface's dipole. Melting eight pairs again in r²SCAN moved their mean barriers by up to 0.7 eV, and the standard errors leave that out.", "A stack has a gap if r²SCAN gives it over 0.3 eV at its one k-point. The others are averaged in, and the mean is unsound if they are the majority.", "By our own rule, a cell is partly crystallised if its cations' strongest Bragg peak is over half a perfect crystal's. Glassy ones have 0.15 to 0.4 of it, and some lie between.", "The hybrid's gaps of these glasses can miss those of real films by about 2 eV either way. Silica's is 9.9 eV against a measured 8.9 (Afanas'ev and Stesmans, 2000)."], "this_stack": {"electron_barrier_ev": 3.236, "hole_barrier_ev": 4.357, "r2scan_gap_at_one_k_point_ev": 1.906}, "mean_of_all_stacks": {"electron_barrier_ev": 3.518, "hole_barrier_ev": 4.075, "percent_with_a_gap": 100.0}, "partly_crystallised": false, "strongest_bragg_peak_of_the_cations": 0.303, "mean_atom_of_the_channel_faces": {"bonds_to_insulator_anions": 1.812, "bonds_to_insulator_cations": 0.062, "bonds_along_the_face": 0.0, "share_with_under_four_bonds": 0.188}, "largest_force_left_ev_angstrom": 0.04, "quench_ps": 13.8, "structure_from_learned_potential": {"lattice_angstrom": [[10.9, 0.0, 0.0], [0.0, 10.9, 0.0], [0.0, 0.0, 32.548]], "sites_fractional": [["Ga", 0.0323, 0.0425, 0.4194], ["Ga", 0.2601, 0.2333, 0.4319], ["Ga", 0.0071, 0.4998, 0.4092], ["Ga", 0.2139, 0.7425, 0.4182], ["Ga", 0.5412, 0.9881, 0.4223], ["Ga", 0.8031, 0.2934, 0.4182], ["Ga", 0.5337, 0.5365, 0.4103], ["Ga", 0.7461, 0.7232, 0.4135], ["P", 0.1492, 0.3692, 0.3798], ["P", 0.3917, 0.1192, 0.3853], ["P", 0.113, 0.8814, 0.3764], ["P", 0.3652, 0.6286, 0.3794], ["P", 0.6308, 0.3719, 0.3795], ["P", 0.8825, 0.1344, 0.3776], ["P", 0.6332, 0.8641, 0.3738], ["P", 0.8777, 0.6183, 0.3693], ["Ga", 0.0115, 0.2564, 0.336], ["Ga", 0.2567, 0.0028, 0.3384], ["Ga", 0.9981, 0.7534, 0.333], ["Ga", 0.2529, 0.4985, 0.3351], ["Ga", 0.4992, 0.246, 0.3378], ["Ga", 0.7532, 0.0016, 0.3356], ["Ga", 0.4969, 0.7505, 0.3347], ["Ga", 0.7477, 0.4953, 0.3327], ["P", 0.125, 0.125, 0.293], ["P", 0.375, 0.375, 0.293], ["P", 0.125, 0.625, 0.293], ["P", 0.375, 0.875, 0.293], ["P", 0.625, 0.125, 0.293], ["P", 0.875, 0.375, 0.293], ["P", 0.625, 0.625, 0.293], ["P", 0.875, 0.875, 0.293], ["Ga", 0.0, 0.0, 0.2512], ["Ga", 0.25, 0.25, 0.2512], ["Ga", 0.0, 0.5, 0.2512], ["Ga", 0.25, 0.75, 0.2512], ["Ga", 0.5, 0.0, 0.2512], ["Ga", 0.75, 0.25, 0.2512], ["Ga", 0.5, 0.5, 0.2512], ["Ga", 0.75, 0.75, 0.2512], ["P", 0.125, 0.375, 0.2093], ["P", 0.375, 0.125, 0.2093], ["P", 0.125, 0.875, 0.2093], ["P", 0.375, 0.625, 0.2093], ["P", 0.625, 0.375, 0.2093], ["P", 0.875, 0.125, 0.2093], ["P", 0.625, 0.875, 0.2093], ["P", 0.875, 0.625, 0.2093], ["Ga", 0.0, 0.25, 0.1674], ["Ga", 0.25, 0.0, 0.1674], ["Ga", 0.0, 0.75, 0.1674], ["Ga", 0.25, 0.5, 0.1674], ["Ga", 0.5, 0.25, 0.1674], ["Ga", 0.75, 0.0, 0.1674], ["Ga", 0.5, 0.75, 0.1674], ["Ga", 0.75, 0.5, 0.1674], ["P", 0.125, 0.125, 0.1256], ["P", 0.375, 0.375, 0.1256], ["P", 0.125, 0.625, 0.1256], ["P", 0.375, 0.875, 0.1256], ["P", 0.625, 0.125, 0.1256], ["P", 0.875, 0.375, 0.1256], ["P", 0.625, 0.625, 0.1256], ["P", 0.875, 0.875, 0.1256], ["Ga", 0.0085, 0.9961, 0.0843], ["Ga", 0.2513, 0.2458, 0.0835], ["Ga", 0.9992, 0.5023, 0.0852], ["Ga", 0.2479, 0.7543, 0.0831], ["Ga", 0.5034, 0.996, 0.0842], ["Ga", 0.7511, 0.2472, 0.0858], ["Ga", 0.5063, 0.495, 0.0828], ["Ga", 0.7517, 0.7466, 0.0828], ["P", 0.1156, 0.3712, 0.0461], ["P", 0.3831, 0.1204, 0.0435], ["P", 0.1305, 0.8774, 0.0362], ["P", 0.3764, 0.6276, 0.0437], ["P", 0.6295, 0.3631, 0.0428], ["P", 0.8789, 0.1211, 0.048], ["P", 0.6249, 0.8701, 0.0388], ["P", 0.8837, 0.6273, 0.0404], ["Ga", 0.9805, 0.2578, 0.0049], ["Ga", 0.278, 0.9951, 0.9982], ["Ga", 0.9895, 0.7665, 0.9953], ["Ga", 0.255, 0.4847, 0.01], ["Ga", 0.4828, 0.261, 0.999], ["Ga", 0.7647, 0.9988, 0.0047], ["Ga", 0.4805, 0.7566, 0.9998], ["Ga", 0.7613, 0.4843, 0.0059], ["Si", 0.7175, 0.0175, 0.7118], ["O", 0.4668, 0.8537, 0.7876], ["O", 0.7254, 0.2933, 0.9156], ["Si", 0.0259, 0.2194, 0.8678], ["Si", 0.6117, 0.3648, 0.7493], ["Si", 0.2378, 0.9753, 0.5641], ["O", 0.5273, 0.288, 0.781], ["Si", 0.7099, 0.5946, 0.9225], ["Si", 0.849, 0.3683, 0.9245], ["O", 0.9237, 0.0233, 0.4796], ["O", 0.0617, 0.904, 0.854], ["Si", 0.9262, 0.9986, 0.7612], ["O", 0.1908, 0.2556, 0.7634], ["O", 0.3875, 0.6059, 0.8526], ["Si", 0.7007, 0.3193, 0.5086], ["O", 0.6779, 0.1605, 0.6245], ["Si", 0.7835, 0.9773, 0.5597], ["O", 0.0628, 0.9461, 0.7576], ["Si", 0.1716, 0.1759, 0.937], ["O", 0.1798, 0.7034, 0.8327], ["Si", 0.2086, 0.3263, 0.8064], ["O", 0.2752, 0.8531, 0.4529], ["Si", 0.7789, 0.2116, 0.5935], ["Si", 0.2593, 0.7219, 0.6098], ["O", 0.103, 0.9989, 0.5429], ["Si", 0.4103, 0.6273, 0.5408], ["Si", 0.1925, 0.8406, 0.852], ["O", 0.8282, 0.5253, 0.6382], ["O", 0.7348, 0.5994, 0.564], ["O", 0.0712, 0.5656, 0.7003], ["O", 0.665, 0.0652, 0.8988], ["Si", 0.0536, 0.4208, 0.6858], ["O", 0.4268, 0.2475, 0.5524], ["O", 0.0841, 0.2988, 0.8313], ["O", 0.165, 0.3265, 0.6903], ["Si", 0.0666, 0.6961, 0.6736], ["O", 0.687, 0.9348, 0.5937], ["O", 0.8456, 0.9458, 0.7225], ["Si", 0.9979, 0.9362, 0.516], ["Si", 0.4376, 0.3269, 0.6779], ["O", 0.1835, 0.5069, 0.8822], ["O", 0.0567, 0.1632, 0.968], ["O", 0.8278, 0.51, 0.9119], ["O", 0.131, 0.1411, 0.8906], ["O", 0.8657, 0.2996, 0.6184], ["O", 0.6031, 0.5107, 0.7593], ["Si", 0.4262, 0.3394, 0.5127], ["O", 0.703, 0.7239, 0.6309], ["O", 0.5231, 0.6883, 0.567], ["Si", 0.2437, 0.4587, 0.9251], ["O", 0.7771, 0.2233, 0.4775], ["O", 0.9305, 0.4668, 0.565], ["O", 0.0763, 0.6394, 0.4419], ["O", 0.5626, 0.3202, 0.4917], ["Si", 0.3869, 0.8446, 0.9194], ["O", 0.6383, 0.9912, 0.7536], ["O", 0.863, 0.7799, 0.4487], ["Si", 0.866, 0.8212, 0.9283], ["O", 0.4238, 0.2696, 0.6319], ["Si", 0.4585, 0.5842, 0.8957], ["O", 0.6324, 0.6288, 0.4397], ["O", 0.4981, 0.9221, 0.4707], ["Si", 0.775, 0.0683, 0.4772], ["O", 0.6641, 0.568, 0.9691], ["O", 0.8625, 0.9152, 0.8904], ["O", 0.662, 0.7478, 0.7672], ["O", 0.386, 0.4677, 0.6761], ["O", 0.9631, 0.3143, 0.8998], ["O", 0.2898, 0.8992, 0.7406], ["Si", 0.3773, 0.857, 0.4883], ["O", 0.9286, 0.1183, 0.8526], ["O", 0.2716, 0.0763, 0.9504], ["O", 0.3922, 0.4741, 0.9193], ["O", 0.8752, 0.3729, 0.9754], ["O", 0.8578, 0.0974, 0.5758], ["O", 0.9276, 0.1492, 0.7585], ["Si", 0.6169, 0.0257, 0.6259], ["O", 0.3324, 0.9362, 0.5282], ["O", 0.4743, 0.928, 0.8918], ["O", 0.7009, 0.0421, 0.4366], ["O", 0.2173, 0.3164, 0.934], ["O", 0.9074, 0.4027, 0.4384], ["O", 0.9231, 0.6261, 0.5076], ["Si", 0.8503, 0.2482, 0.7307], ["O", 0.1337, 0.6734, 0.6301], ["O", 0.7517, 0.6245, 0.7063], ["O", 0.9251, 0.7316, 0.665], ["O", 0.5567, 0.5469, 0.6283], ["Si", 0.4567, 0.5934, 0.6631], ["O", 0.7103, 0.0204, 0.5186], ["O", 0.746, 0.7377, 0.9195], ["O", 0.4494, 0.7079, 0.926], ["O", 0.2881, 0.6418, 0.5689], ["Si", 0.4011, 0.1717, 0.5948], ["O", 0.645, 0.9178, 0.8325], ["O", 0.6029, 0.5635, 0.8896], ["O", 0.1929, 0.5434, 0.9619], ["O", 0.5205, 0.2042, 0.9483], ["Si", 0.2434, 0.5721, 0.8421], ["O", 0.8754, 0.9452, 0.8047], ["Si", 0.5747, 0.0059, 0.8655], ["Si", 0.222, 0.2159, 0.7168], ["Si", 0.9185, 0.4358, 0.6131], ["Si", 0.8375, 0.5392, 0.5347], ["O", 0.3663, 0.2311, 0.7075], ["Si", 0.6312, 0.6373, 0.735], ["Si", 0.3529, 0.944, 0.7823], ["O", 0.3678, 0.697, 0.6433], ["O", 0.424, 0.4832, 0.5281], ["Si", 0.4427, 0.1934, 0.8064], ["O", 0.1262, 0.8217, 0.692], ["Si", 0.6117, 0.877, 0.7853], ["O", 0.8568, 0.8851, 0.9751], ["O", 0.7635, 0.45, 0.504], ["O", 0.7613, 0.158, 0.7035], ["O", 0.5704, 0.3393, 0.7014], ["O", 0.5176, 0.6592, 0.7032], ["Si", 0.1613, 0.9375, 0.7207], ["O", 0.3313, 0.2696, 0.8274], ["O", 0.2398, 0.8656, 0.598], ["Si", 0.8006, 0.6544, 0.6609], ["O", 0.7092, 0.2769, 0.5555], ["O", 0.3991, 0.7125, 0.5005], ["O", 0.3845, 0.8741, 0.9701], ["O", 0.3278, 0.3113, 0.477], ["O", 0.637, 0.9738, 0.6723], ["O", 0.9373, 0.3482, 0.7072], ["O", 0.3777, 0.383, 0.9998], ["O", 0.7355, 0.1263, 0.972], ["O", 0.8891, 0.8829, 0.5456], ["O", 0.3882, 0.0869, 0.7767], ["O", 0.4815, 0.0494, 0.6079], ["O", 0.5148, 0.1216, 0.8421], ["O", 0.9889, 0.7434, 0.9393], ["O", 0.1742, 0.0789, 0.7033], ["O", 0.2276, 0.4754, 0.8043], ["Si", 0.931, 0.97, 0.8505], ["Si", 0.974, 0.7129, 0.4717], ["O", 0.2731, 0.9296, 0.8234], ["Si", 0.6309, 0.6394, 0.5969], ["O", 0.7536, 0.3274, 0.7572], ["O", 0.2551, 0.832, 0.8978], ["O", 0.0469, 0.4334, 0.6362], ["Si", 0.6566, 0.1715, 0.9335], ["O", 0.0561, 0.8221, 0.4917], ["O", 0.2694, 0.105, 0.5867], ["O", 0.1396, 0.1298, 0.4478]]}, "structure_after_r2scan": {"lattice_angstrom": [[10.9, 0.0, 0.0], [0.0, 10.9, 0.0], [0.0, 0.0, 32.548]], "sites_fractional": [["Ga", 0.0291, 0.0382, 0.4159], ["Ga", 0.2489, 0.2355, 0.43], ["Ga", 0.0022, 0.5004, 0.4105], ["Ga", 0.2077, 0.7427, 0.4181], ["Ga", 0.5312, 0.9891, 0.4216], ["Ga", 0.798, 0.2936, 0.4177], ["Ga", 0.5317, 0.5379, 0.4109], ["Ga", 0.7415, 0.7272, 0.4125], ["P", 0.1438, 0.3711, 0.3796], ["P", 0.3858, 0.1207, 0.3849], ["P", 0.1107, 0.879, 0.3744], ["P", 0.3618, 0.6286, 0.3801], ["P", 0.6274, 0.3727, 0.3795], ["P", 0.8774, 0.1342, 0.3771], ["P", 0.6273, 0.8659, 0.3735], ["P", 0.8741, 0.618, 0.3696], ["Ga", 0.0084, 0.2555, 0.3359], ["Ga", 0.2558, 0.0026, 0.3379], ["Ga", 0.9955, 0.7504, 0.3324], ["Ga", 0.2518, 0.498, 0.3351], ["Ga", 0.4972, 0.245, 0.3376], ["Ga", 0.7511, 0.0009, 0.3355], ["Ga", 0.4945, 0.7484, 0.3347], ["Ga", 0.7457, 0.494, 0.3328], ["P", 0.125, 0.125, 0.293], ["P", 0.375, 0.375, 0.293], ["P", 0.125, 0.625, 0.293], ["P", 0.375, 0.875, 0.293], ["P", 0.625, 0.125, 0.293], ["P", 0.875, 0.375, 0.293], ["P", 0.625, 0.625, 0.293], ["P", 0.875, 0.875, 0.293], ["Ga", 0.0, 0.0, 0.2512], ["Ga", 0.25, 0.25, 0.2512], ["Ga", 0.0, 0.5, 0.2512], ["Ga", 0.25, 0.75, 0.2512], ["Ga", 0.5, 0.0, 0.2512], ["Ga", 0.75, 0.25, 0.2512], ["Ga", 0.5, 0.5, 0.2512], ["Ga", 0.75, 0.75, 0.2512], ["P", 0.125, 0.375, 0.2093], ["P", 0.375, 0.125, 0.2093], ["P", 0.125, 0.875, 0.2093], ["P", 0.375, 0.625, 0.2093], ["P", 0.625, 0.375, 0.2093], ["P", 0.875, 0.125, 0.2093], ["P", 0.625, 0.875, 0.2093], ["P", 0.875, 0.625, 0.2093], ["Ga", 0.0, 0.25, 0.1674], ["Ga", 0.25, 0.0, 0.1674], ["Ga", 0.0, 0.75, 0.1674], ["Ga", 0.25, 0.5, 0.1674], ["Ga", 0.5, 0.25, 0.1674], ["Ga", 0.75, 0.0, 0.1674], ["Ga", 0.5, 0.75, 0.1674], ["Ga", 0.75, 0.5, 0.1674], ["P", 0.125, 0.125, 0.1256], ["P", 0.375, 0.375, 0.1256], ["P", 0.125, 0.625, 0.1256], ["P", 0.375, 0.875, 0.1256], ["P", 0.625, 0.125, 0.1256], ["P", 0.875, 0.375, 0.1256], ["P", 0.625, 0.625, 0.1256], ["P", 0.875, 0.875, 0.1256], ["Ga", 0.0066, 0.9974, 0.0835], ["Ga", 0.248, 0.2481, 0.0832], ["Ga", 0.9977, 0.5036, 0.0843], ["Ga", 0.2457, 0.7556, 0.083], ["Ga", 0.4996, 1.0, 0.0841], ["Ga", 0.7499, 0.2489, 0.0856], ["Ga", 0.5043, 0.4969, 0.0829], ["Ga", 0.7497, 0.7488, 0.0823], ["P", 0.1151, 0.374, 0.0441], ["P", 0.3773, 0.1216, 0.0423], ["P", 0.127, 0.8774, 0.0351], ["P", 0.3728, 0.6278, 0.0435], ["P", 0.6264, 0.3638, 0.0425], ["P", 0.8777, 0.125, 0.0467], ["P", 0.623, 0.8777, 0.0388], ["P", 0.8791, 0.6276, 0.0391], ["Ga", 0.9779, 0.2616, 0.0028], ["Ga", 0.2726, 0.9952, 0.9962], ["Ga", 0.9851, 0.7657, 0.9941], ["Ga", 0.257, 0.4848, 0.0068], ["Ga", 0.4805, 0.2615, 0.9987], ["Ga", 0.764, 0.0032, 0.003], ["Ga", 0.4738, 0.7665, 0.0029], ["Ga", 0.7542, 0.4865, 0.0041], ["Si", 0.6944, 0.0266, 0.7107], ["O", 0.4413, 0.8586, 0.7826], ["O", 0.715, 0.2993, 0.9149], ["Si", 0.0153, 0.2205, 0.8674], ["Si", 0.5862, 0.3734, 0.7477], ["Si", 0.2198, 0.9828, 0.5626], ["O", 0.503, 0.2951, 0.7792], ["Si", 0.7028, 0.5951, 0.9198], ["Si", 0.8406, 0.3714, 0.9236], ["O", 0.9086, 0.0276, 0.4805], ["O", 0.0427, 0.8983, 0.8514], ["Si", 0.9013, 0.0086, 0.7611], ["O", 0.1657, 0.2573, 0.7618], ["O", 0.382, 0.5981, 0.8454], ["Si", 0.6841, 0.3234, 0.5068], ["O", 0.6603, 0.1669, 0.623], ["Si", 0.7661, 0.9813, 0.5588], ["O", 0.039, 0.9593, 0.7564], ["Si", 0.17, 0.1761, 0.9348], ["O", 0.1719, 0.7047, 0.8313], ["Si", 0.1864, 0.3307, 0.8042], ["O", 0.2596, 0.8636, 0.4509], ["Si", 0.7612, 0.2171, 0.5917], ["Si", 0.2356, 0.7286, 0.6076], ["O", 0.0845, 0.0065, 0.5425], ["Si", 0.3858, 0.6335, 0.5385], ["Si", 0.1773, 0.8426, 0.8503], ["O", 0.8017, 0.5296, 0.6357], ["O", 0.7091, 0.6033, 0.5606], ["O", 0.0429, 0.5784, 0.6987], ["O", 0.6543, 0.0745, 0.8931], ["Si", 0.0275, 0.4328, 0.6848], ["O", 0.4105, 0.2543, 0.5507], ["O", 0.0646, 0.3039, 0.8304], ["O", 0.1401, 0.3405, 0.6901], ["Si", 0.0392, 0.7075, 0.6712], ["O", 0.6689, 0.9407, 0.5928], ["O", 0.8221, 0.9554, 0.7221], ["Si", 0.981, 0.9402, 0.516], ["Si", 0.4137, 0.3339, 0.676], ["O", 0.1814, 0.5042, 0.879], ["O", 0.0592, 0.1656, 0.9675], ["O", 0.8224, 0.512, 0.9094], ["O", 0.1238, 0.1429, 0.8887], ["O", 0.8491, 0.3058, 0.6158], ["O", 0.5767, 0.5194, 0.7571], ["Si", 0.409, 0.3457, 0.511], ["O", 0.6767, 0.7282, 0.6279], ["O", 0.4983, 0.6956, 0.5646], ["Si", 0.2459, 0.4572, 0.9216], ["O", 0.7613, 0.226, 0.4769], ["O", 0.9101, 0.4782, 0.5634], ["O", 0.0692, 0.6424, 0.4427], ["O", 0.5458, 0.328, 0.4901], ["Si", 0.3748, 0.8452, 0.9167], ["O", 0.6138, 0.0004, 0.752], ["O", 0.8617, 0.7909, 0.4452], ["Si", 0.859, 0.8218, 0.9279], ["O", 0.4041, 0.2765, 0.63], ["Si", 0.4537, 0.5851, 0.8891], ["O", 0.6299, 0.6325, 0.4395], ["O", 0.4839, 0.9254, 0.47], ["Si", 0.7614, 0.071, 0.4767], ["O", 0.6568, 0.5636, 0.966], ["O", 0.8511, 0.9203, 0.8912], ["O", 0.6389, 0.7559, 0.7638], ["O", 0.3615, 0.4743, 0.6738], ["O", 0.9549, 0.312, 0.9007], ["O", 0.2624, 0.9102, 0.7373], ["Si", 0.36, 0.8648, 0.4869], ["O", 0.9185, 0.1195, 0.8522], ["O", 0.2683, 0.0736, 0.9478], ["O", 0.3931, 0.4727, 0.9135], ["O", 0.8685, 0.3754, 0.9742], ["O", 0.8396, 0.1023, 0.5745], ["O", 0.8998, 0.1592, 0.7582], ["Si", 0.5983, 0.0327, 0.6244], ["O", 0.3145, 0.9439, 0.5267], ["O", 0.4601, 0.938, 0.8918], ["O", 0.6893, 0.0445, 0.4357], ["O", 0.2198, 0.3151, 0.9313], ["O", 0.9054, 0.3981, 0.4387], ["O", 0.9007, 0.6335, 0.5046], ["Si", 0.825, 0.2578, 0.7297], ["O", 0.1089, 0.6841, 0.6281], ["O", 0.7273, 0.6299, 0.7035], ["O", 0.8978, 0.7396, 0.6609], ["O", 0.5312, 0.5511, 0.6251], ["Si", 0.4328, 0.5989, 0.6603], ["O", 0.6932, 0.0231, 0.5175], ["O", 0.7397, 0.7382, 0.9187], ["O", 0.4365, 0.7096, 0.917], ["O", 0.2632, 0.6482, 0.5666], ["Si", 0.3832, 0.1788, 0.5929], ["O", 0.6182, 0.9211, 0.8296], ["O", 0.5996, 0.5689, 0.885], ["O", 0.1965, 0.5425, 0.9585], ["O", 0.5216, 0.1932, 0.9501], ["Si", 0.2348, 0.5718, 0.8384], ["O", 0.8536, 0.9524, 0.8046], ["Si", 0.5556, 0.0133, 0.8632], ["Si", 0.1953, 0.2251, 0.7146], ["Si", 0.8967, 0.4437, 0.6112], ["Si", 0.8165, 0.5463, 0.5322], ["O", 0.3394, 0.2384, 0.7047], ["Si", 0.6068, 0.6444, 0.7322], ["Si", 0.3284, 0.9508, 0.7791], ["O", 0.3435, 0.7025, 0.6409], ["O", 0.4022, 0.4896, 0.5262], ["Si", 0.4199, 0.1987, 0.8045], ["O", 0.0945, 0.8346, 0.6897], ["Si", 0.5859, 0.8834, 0.7823], ["O", 0.8504, 0.8811, 0.9754], ["O", 0.7486, 0.453, 0.5014], ["O", 0.7374, 0.1672, 0.7021], ["O", 0.5455, 0.3464, 0.6999], ["O", 0.4945, 0.6659, 0.6999], ["Si", 0.1331, 0.9493, 0.7184], ["O", 0.3085, 0.2745, 0.8254], ["O", 0.2212, 0.873, 0.5964], ["Si", 0.7747, 0.6597, 0.6579], ["O", 0.6911, 0.2826, 0.5539], ["O", 0.3753, 0.7183, 0.4982], ["O", 0.3759, 0.8674, 0.9682], ["O", 0.3121, 0.3153, 0.4753], ["O", 0.6159, 0.9815, 0.6709], ["O", 0.9121, 0.3574, 0.7059], ["O", 0.3842, 0.3901, 0.9954], ["O", 0.7476, 0.1196, 0.9651], ["O", 0.8721, 0.8862, 0.5457], ["O", 0.3659, 0.0934, 0.7743], ["O", 0.4636, 0.0568, 0.6059], ["O", 0.492, 0.1272, 0.84], ["O", 0.9835, 0.745, 0.9378], ["O", 0.1447, 0.09, 0.7001], ["O", 0.2065, 0.479, 0.8001], ["Si", 0.9155, 0.9715, 0.85], ["Si", 0.9647, 0.719, 0.4707], ["O", 0.2522, 0.9346, 0.8209], ["Si", 0.606, 0.6436, 0.5938], ["O", 0.7283, 0.3379, 0.7557], ["O", 0.2408, 0.8397, 0.8958], ["O", 0.0234, 0.4448, 0.6352], ["Si", 0.6548, 0.1708, 0.9311], ["O", 0.0439, 0.8252, 0.4933], ["O", 0.2516, 0.1126, 0.5851], ["O", 0.1302, 0.1292, 0.445]]}, "definitions": "The barrier for holes is the channel's valence edge less the insulator's, and that for electrons is the insulator's conduction edge less the channel's. By our own rule, the glass's valence edge passes over one filled level for every 20 anions, which in oxides usually puts it 0.2 to 0.7 eV under the highest, and with nitrogen can put it further. Its conduction edge passes over up to as many empty levels that are spread over fewer than ten atoms.", "run_times": ["r²SCAN and HSE06 on the channel's crystal in our DFT code (8 atoms): 15 s on 16 vCPUs (AMD EPYC).", "melt, quench and vibrations of the glass with PET-MAD, 6 runs (117 atoms): 2,438 to 2,602 s each on 4 vCPUs (AMD EPYC).", "r²SCAN relaxation of the glass in our DFT code, 6 runs (117 atoms): 114 to 294 s each on 16 vCPUs (AMD EPYC, Intel Xeon).", "levels of the glass in our DFT code, once with HSE06 and twice with dielectric-dependent PBE0, 6 runs (117 atoms): 205 to 374 s each on 16 vCPUs (AMD EPYC, Intel Xeon).", "melt and quench of the insulator on the channel with PET-MAD, 10 runs (235 atoms): 798 to 3,102 s each on 16 vCPUs (AMD EPYC, Intel Xeon).", "r²SCAN relaxation of the stack in our DFT code, 10 runs (235 atoms): 134 to 556 s each on 16 vCPUs (AMD EPYC, Intel Xeon)."]}